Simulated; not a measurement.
{"formula": "Sc(ClO4)2(OH)·H2O", "space_group": "P2_1/c", "property": "Bader charges", "method": {"name": "r²SCAN+rVV10, with Bader's analysis of the density", "program": "our DFT code", "known_error": "In our tests on over 100 crystals, our DFT code's and VASP's mean charges of an element differed by 0.01 e in the median, and by about 0.3 e at most, in perchlorates, where our DFT code's match a calculation with all the electrons."}, "notes": ["Sites are numbered by element in the order of the structure's list, and are given only where an element's atoms differ by 0.05 e or more.", "A Bader charge is not an oxidation state: in a salt it's usually smaller, and in an alloy it also counts how the atoms share the space.", "Our own script averages the atoms' charges, and gives any maximum of the density on a bond between two like atoms of a non-metal or metalloid to those atoms.", "The remaining notes are on the crystal's structure and ground state.", "The gap in r²SCAN+rVV10 is typically 20 to 30% too narrow, by our tests."], "caution": "The crystal's structure or ground state is in some doubt; see the notes after the results.", "values": {"mean_charges_e": {"Sc": 2.2, "H": 0.66, "Cl": 3.39, "O": -1.1}, "charges_of_unlike_sites_e": {"O1": -1.28, "O2": -1.05, "O3": -1.05, "O4": -1.06, "O5": -1.26, "O6": -1.05, "O7": -1.05, "O8": -1.04, "O9": -1.06, "O10": -1.05}, "mean_basin_volumes_Å3": {"Sc": 8.6, "H": 1.7, "Cl": 5.2, "O": 15.8}}, "structure": {"cell": {"a": 8.76, "b": 7.126, "c": 14.208, "beta": 124.21}, "sites": [["Sc", "4e", 0.217, 0.0291, 0.0837], ["H", "4e", 0.0217, 0.7757, 0.5796], ["H", "4e", 0.2813, 0.5748, 0.4178], ["H", "4e", 0.2979, 0.743, -0.0138], ["Cl", "4e", 0.1285, 0.1284, 0.7175], ["Cl", "4e", 0.5011, 0.0979, 0.6391], ["O", "4e", 0.0126, 0.6513, 0.5487], ["O", "4e", 0.0321, 0.2092, 0.7613], ["O", "4e", 0.0065, 0.0358, 0.6106], ["O", "4e", 0.2237, 0.217, 0.1989], ["O", "4e", 0.2869, 0.6214, 0.4846], ["O", "4e", 0.273, 0.0036, 0.7985], ["O", "4e", 0.3656, 0.5461, 0.1009], ["O", "4e", 0.3634, 0.56, 0.8835], ["O", "4e", 0.4093, 0.224, 0.0835], ["O", "4e", 0.4103, 0.6267, 0.7379]], "relaxed_in": "r²SCAN+rVV10", "starting_structure": "a calculated one from the Materials Project"}, "ground_state": {"method": "r²SCAN+rVV10", "program": "our DFT code", "energy_above_hull_meV_per_atom": 70, "magnetic_order": "none"}, "notes_on_the_results": {"notes": ["The remaining notes are on the crystal's structure and ground state.", "The crystal's relaxation moved far from the starting structure."]}, "run_times": {"this_property": ["Our DFT code, r²SCAN+rVV10 single point with Bader charges (64 atoms, 60 k-points): 56 s on 16 vCPUs (AMD EPYC)."]}}